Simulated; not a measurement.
{"formula": "GaAs", "space_group": "F-43m", "property": "the gap and the moments in a hybrid functional", "method": {"name": "a hybrid functional, starting from the crystal as relaxed in r²SCAN", "program": "dft", "settings": {"hybrid": "r2SCAN0"}, "run_in": "r²SCAN0", "as_run": ["The DFT code calculated the crystal as relaxed in r²SCAN, with no atom moved, in r²SCAN0, which has 25% exact exchange at every range, with the rest of exchange and correlation from r²SCAN."], "in_general": "Bands and any moments are made self-consistent in the hybrid from the ground state's magnetic order, with atoms held and without spin–orbit coupling. The less a crystal screens, the more exact exchange it needs. In our tests against 125 nonmagnetic solids' measured gaps, HSE06 was mostly nearer where PBE0 gave under 5 eV, which averaged 0.5 too wide. PBE0 was nearer above. Beyond 6.5 eV both fell short. The DFT code gives the levels and the moments, and our own scripts find the band edges among them."}, "notes": ["The DFT code calculated the crystal as relaxed in r²SCAN, with no atom moved, in r²SCAN0, which has 25% exact exchange at every range, with the rest of exchange and correlation from r²SCAN."], "structure": {"cell": {"a": 5.666}, "sites": [["Ga", "4a", 0, 0, 0], ["As", "4c", 0.25, 0.25, 0.25]], "relaxed_in": "r²SCAN", "starting_structure": "a measured one from the Crystallography Open Database"}, "values": {"band_gap_by_r²SCAN0_in_eV": 2.2}, "notes_on_the_results": {"notes": ["Band gap (r²SCAN0): 2.20 eV, direct, at Γ. r²SCAN's own gap is 0.96 eV, and direct."]}, "run_times": {"this_calculation": ["r²SCAN0 single point (2 atoms, 7×7×7 k-mesh): 5 s on 16 vCPUs (Intel Xeon).", "r²SCAN0 single point with band energies (2 atoms, 7×7×7 k-mesh, bands at 1 k-point): 6 s on 16 vCPUs (Intel Xeon).", "Together these used 2.9 vCPU-minutes."]}}